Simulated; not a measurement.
{"formula": "KLi2CeI6", "space_group": "R3", "property": "Bader charges", "method": {"name": "r²SCAN+U (U = 1 eV on Ce), with Bader's analysis of the density", "program": "our DFT code", "known_error": "In our tests on over 100 crystals, our DFT code's and VASP's mean charges of an element differed by 0.01 e in the median, and by about 0.3 e at most, in perchlorates, where our DFT code's match a calculation with all the electrons."}, "notes": ["A Bader charge is not an oxidation state: in a salt it's usually smaller, and in an alloy it also counts how the atoms share the space.", "Our own script averages the atoms' charges, and gives any maximum of the density on a bond between two like atoms of a non-metal or metalloid to those atoms.", "The values leave out spin–orbit coupling.", "The remaining notes are on the crystal's structure and ground state.", "In our tests on UO₂, CeO₂ and CeF₃, the gap in r²SCAN+U was about 1 to 3 eV too narrow (against the measured gaps in Chen and Kaltsoyannis, J. Phys. Chem. C 126, 11426, 2022; Lukens et al., Chemical Science, 2023; and Itoh et al., Journal of Luminescence, 2009).", "r²SCAN+U can choose the wrong magnetic order, or give one to a crystal that really has none."], "caution": "The crystal's structure or ground state is in some doubt; see the notes after the results.", "values": {"mean_charges_e": {"K": 0.84, "Li": 0.92, "Ce": 1.88, "I": -0.76}, "mean_basin_volumes_Å3": {"K": 22.8, "Li": 4.6, "Ce": 22.9, "I": 55.4}}, "structure": {"cell": {"a": 7.947, "c": 21.594}, "sites": [["K", "3a", 0, 0, 0], ["Li", "3a", 0, 0, 0.1997], ["Li", "3a", 0, 0, 0.7056], ["Ce", "3a", 0, 0, 0.5143], ["I", "9b", 0.0019, 0.354, 0.4461], ["I", "9b", 0.0685, 0.7311, 0.2759]], "relaxed_in": "r²SCAN+U (U = 1 eV on Ce)", "starting_structure": "a calculated one from the Alexandria database"}, "ground_state": {"method": "r²SCAN+U", "program": "our DFT code", "energy_above_hull_meV_per_atom": 41, "magnetic_order": "ferromagnetic", "kind_of_order_is_decided_in_this_method": false}, "notes_on_the_results": {"notes": ["The remaining notes are on the crystal's structure and ground state.", "The competing phase LiI in space group P6_3mc has its ions in tetrahedra, and isn't the usual form, which is rock salt.", "The magnetic order is undecided, since the lowest states are too close to rank with confidence. The spins lie 7.9 Å or more apart and hardly couple, so they would be paramagnetic at all but the lowest temperatures."]}, "run_times": {"this_property": ["Our DFT code, r²SCAN+U single point with Bader charges (10 atoms, 128 k-points, spin-polarised): 44 s on 16 vCPUs (Intel Xeon)."]}}